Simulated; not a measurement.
{"formula": "Ti8TaNb2", "space_group": "C2/m", "property": "magnetic ground state among collinear orders", "method": {"name": "r²SCAN", "program": "dft", "known_error": "On metals with no moment on V to Ni or in an f shell in our tests, it told rightly whether a magnet has a net moment or is an antiferromagnet in 4 of 7, gave moments to 7 of 18 that have no magnetic order, and made weak magnets' moments several times too large. Its competing phases and elements may have used any of our builds. Put on one zero, their energies agreed within 0.13 meV per atom in nine of ten, but about one magnetic run in fifty ended in another state."}, "notes": ["The moments are spins alone, and a site's is that within a sphere whose radius is about 0.4 of its atom's shortest bond.", "A label such as Ti1 counts that element's sites, in the structure's order.", "The values with spin–orbit coupling rest on a further run, with no atom moved and the spins started along c. All the others leave it out.", "The polarisation is averaged over about 0.1 eV.", "r²SCAN can give a metal moments that are too large, or that the real one lacks, and can choose the wrong order."], "caution": "Some of these results are doubtful; see the notes after them.", "structure": {"cell": {"a": 13.869, "b": 4.59, "c": 6.911, "beta": 118.59}, "sites": [["Ti", "4i", 0.099, 0, 0.4586], ["Ti", "4i", 0.1761, 0, 0.9098], ["Ti", "4i", 0.3508, 0, 0.8068], ["Ti", "4i", 0.4685, 0, 0.2649], ["Ta", "2a", 0, 0, 0], ["Nb", "4i", 0.2833, 0, 0.3549]], "relaxed_in": "r²SCAN", "starting_structure": "a calculated one from the Alexandria database"}, "values": {"magnetic_order": "ferrimagnetic", "kind_of_order_is_decided_in_this_method": false, "net_moment_μB_per_formula_unit": 2.43, "magnetisation_T": 0.15, "site_moments_μB": {"Ti1": 0.83, "Ti2": 0.64, "Ti3": -0.62, "Ti4": -0.11, "Ta": 0.22}, "spin_polarisation_at_fermi_level_percent": 10, "with_spin_orbit": {"sizes_of_spin_moments_μB": {"Ti": {"from": 0.12, "to": 0.83}, "Ta": 0.22}, "net_spin_moment_μB_per_formula_unit": 2.42}, "without_it_on_the_same_k_points": {"sizes_of_spin_moments_μB": {"Ti": {"from": 0.12, "to": 0.83}, "Ta": 0.22}, "net_spin_moment_μB_per_formula_unit": 2.44}, "list_of_orders": [{"order": "the ground state's order (spins opposed in none of the Ti1–Ti2 pairs at 2.77 Å, none of the Ta–Ti1 pairs at 2.79 Å, all of the Ti2–Ti3 pairs at 2.83 Å and none of the Ti1–Ti2 pairs at 4.41 Å)", "energy_meV_per_magnetic_atom": 0}, {"order": "spins opposed in none of the Ti1–Ti2 pairs at 2.77 Å, half of the Ti3–Ti4 pairs at 2.78 Å, all of the Ti2–Ti3 pairs at 2.83 Å and none of the Ti1–Ti2 pairs at 4.41 Å (no moment on Ta)", "energy_meV_per_magnetic_atom": 4.9}, {"order": "spins opposed in none of the Nb–Ti2 pairs at 2.70 Å, all of the Ti1–Ti2 pairs at 2.77 Å, half of the Ti3–Ti4 pairs at 2.78 Å, none of the Ti2–Ti3 pairs at 2.83 Å and none of the Ti1–Ti2 pairs at 4.41 Å (no moment on Ta and 0.2 μB on Nb)", "energy_meV_per_magnetic_atom": 11.5}, {"order": "spins opposed in all of the Nb–Ti2 pairs at 2.70 Å, none of the Ti1–Ti2 pairs at 2.77 Å, all of the Ta–Ti1 pairs at 2.79 Å and all of the Ti1–Ti2 pairs at 4.41 Å (0.3 μB on Ta and 0.2 μB on Nb)", "energy_meV_per_magnetic_atom": 16.3}]}, "ground_state": {"method": "r²SCAN", "program": "dft", "energy_above_hull_meV_per_atom": 77}, "notes_on_the_results": {"notes": ["By their coarse meshes of k-points, the list's energies can be several meV off.", "The magnetic order is undecided, since the lowest states are too close to rank with confidence. One of them has opposed spins and no net moment, and the values are for another. Spins are parallel out to 2.77 Å, and opposed in all of the Ti2–Ti3 pairs at 2.83 Å and in none of the Ti2–Ti2 pairs at 2.93 Å.", "This is the lowest state found from 44 collinear starts. The list's distances and energies, per magnetic atom, are from rougher runs with fewer k-points, on the structure relaxed from parallel spins. Some spins of a parallel start turned over by themselves, so there is no relaxed parallel state to compare with. The list leaves out further states, from +22 up. The atoms that count as magnetic here are 3/4 of the Ti."]}}